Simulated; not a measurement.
{"material": "amorphous SiO₂/largely crystalline HfO₂ with an oxide layer of 50% Al and 50% Ra", "family": "dipole layers between amorphous silica and largely crystalline hafnia", "design": {"dopant": "Ra", "codopant": "Al", "share": 50}, "added_cations_1e14_per_cm2": {"Al": 3.63, "Ra": 3.63}, "method": "Learned potentials made this structure. NEP89 quenched the two films, and PET-MAD relaxed them, and then, with every mass set to 25 u, melted the middle of the stack at 5000 K, held it at 3200 K for 4.5 ps, cooled it to 1400 K in 9 ps and then to 100 K, and relaxed it. r²SCAN at 500 eV (PAW, Γ point, dipole correction) then relaxed it for up to 12 steps, towards 0.12 eV/Å. Atoms tagged 0 stayed where the potentials put them, and those tagged 2 moved as one body. The undoped stacks' and crystalline oxides' values were calculated beforehand in the DFT code, with the same PAW files. A threshold shift is the vacuum step of a blank, which is the same stack with a layer of HfO₂, less this stack's.", "check_against_measurements": "This method missed its check: for six elements, differences between mean shifts were 0.32 V off, where 0.25 was allowed and predicting no change gives 0.44. That supports a large change's direction, and not its size. The other quantities are unchecked. Measured with Al alone, in other stacks: +40 mV for each 10¹⁴/cm² (Suarez-Segovia et al., IEEE Electron Device Letters), and +0.12 V for 0.56 nm of its oxide (Zheng et al., IEEE Transactions on Electron Devices, 2022). No measured shift was compared for Ra.", "limits": "There is no silicon channel, gate metal or fixed charge, and the layer was put at the interface by hand. The potentials have no explicit long-range electrostatics. PET-MAD's energies favour large dipoles more than r²SCAN's do, so it probably exaggerates differences between layers. The slab's free faces can set its gap. The melt's height is fixed by an assumed volume for each oxide, which the added thickness mostly repeats.", "note": "This is one small glass. Its step scatters from glass to glass by 0.6 to 1.2 V, depending on the layer, so only the mean of many is a prediction. A state's shares are as the DFT code divides it among the atoms, and another division would give other shares.", "zero_of_the_shifts": "The blank only adds HfO₂ to HfO₂, which should shift nothing, yet its vacuum step lies 0.26 ± 0.05 V from that of the stack with no layer, for an unknown cause. So the zero of these shifts is unsure by about that much, and those from the blank were mostly more negative than the measured ones.", "threshold_shift_of_all_cells_V": {"mean": -0.494, "standard_error": 0.077, "cells": 127, "mean_from_the_stack_with_no_layer": -0.227}, "r2SCAN": {"vacuum_step_hafnia_less_silica_eV": -0.374, "slab_gap_eV": 4.017, "highest_filled_state_shares": {"O": 0.94, "Si": 0.0, "Hf": 0.04, "Al": 0.0, "Ra": 0.01}, "lowest_empty_state_shares": {"O": 0.68, "Si": 0.24, "Hf": 0.02, "Al": 0.02, "Ra": 0.04}, "threshold_shift_V": -1.219, "largest_force_left_eV_per_angstrom": 0.078, "dopants": {"Al": {"effective_coordination_number": 3.85, "oxygen_bond_angstrom": 1.769, "share_of_its_oxygens_on_Si": 0.57, "share_of_its_oxygens_on_Hf": 0.36}, "Ra": {"effective_coordination_number": 5.59, "oxygen_bond_angstrom": 2.769, "share_of_its_oxygens_on_Si": 0.33, "share_of_its_oxygens_on_Hf": 0.67}}, "Si_O_Si_bridges": 43, "oxygens_on_one_Si": 10, "O_O_bonds": 0}, "structure_from_the_learned_potentials": {"cell_angstrom": [10.5, 10.5, 29.0], "elements": "O O O Si O Si O Si O O O Si Si O Si O Si O O Si O O O Si Si O O O Si Si O Si O Si O Si O Si O Si O O Si O Si O O O O Si O O O O O O O O O O Si O Si O Si O O O O O Si O O O O O Hf O Hf Hf Hf Hf O O O O Hf O O Hf O O Hf O O Hf O O Hf O O O Hf O O O O Hf O Hf Hf O O O Hf O Hf O Hf O Hf O O Hf O O O O O O O O O O Hf Hf O Hf O Hf O O Hf O O O O Al Ra Al Al Al Ra O Ra O O O O Ra O O", "tags": "000101100101110000010110110111000110101010011011010010101100001101010001111121112211212122222212221121112121221222111212111222212112112122122112111111111111111111", "positions_angstrom": [[5.747, 2.725, 7.624], [1.735, 3.892, 5.656], [0.318, 4.396, 7.802], [6.489, 2.797, 9.031], [6.294, 5.914, 7.484], [5.609, 3.538, 11.635], [1.24, 4.158, 10.652], [0.259, 4.372, 6.175], [9.318, 0.576, 5.394], [5.89, 7.623, 12.199], [5.131, 6.697, 5.389], [9.585, 9.769, 10.644], [0.52, 4.986, 9.355], [0.776, 0.041, 14.071], [8.843, 1.992, 6.054], [10.344, 5.91, 5.772], [7.461, 5.685, 8.586], [9.013, 8.357, 6.034], [1.593, 8.544, 7.758], [6.576, 10.384, 10.271], [6.5, 4.325, 5.434], [5.666, 9.183, 9.628], [9.798, 9.614, 12.249], [5.953, 2.95, 6.035], [1.45, 8.033, 9.265], [7.918, 5.831, 12.136], [3.918, 0.04, 8.621], [9.577, 5.256, 10.101], [9.421, 5.561, 11.684], [4.23, 8.973, 8.939], [9.634, 3.344, 5.564], [9.035, 6.769, 6.236], [1.346, 0.962, 8.426], [1.076, 3.75, 12.284], [4.486, 2.665, 12.424], [6.416, 5.857, 5.855], [0.191, 8.711, 10.032], [2.049, 9.017, 6.275], [5.78, 0.336, 11.62], [10.226, 0.905, 8.457], [6.916, 6.466, 9.902], [4.352, 7.884, 7.727], [3.193, 3.701, 6.384], [1.328, 6.407, 9.298], [6.519, 6.369, 11.478], [0.735, 9.336, 5.418], [2.957, 8.413, 9.897], [5.407, 5.159, 11.793], [9.304, 1.963, 7.623], [4.925, 1.119, 12.805], [8.743, 6.346, 7.809], [9.842, 10.011, 7.73], [10.379, 6.789, 12.128], [4.4, 3.028, 5.471], [7.986, 9.568, 10.46], [3.531, 5.275, 6.865], [5.352, 3.241, 10.074], [6.933, 1.254, 9.422], [7.236, 1.981, 5.719], [2.794, 10.474, 6.383], [9.833, 9.723, 6.13], [7.792, 6.409, 5.281], [9.746, 0.003, 13.65], [1.362, 2.244, 12.636], [3.943, 6.858, 6.491], [9.882, 0.751, 10.035], [7.516, 4.09, 8.903], [9.927, 4.271, 12.653], [2.828, 7.73, 5.678], [3.059, 2.506, 7.506], [2.815, 0.906, 7.736], [3.575, 0.32, 13.146], [9.502, 3.088, 20.005], [2.264, 9.328, 16.055], [0.632, 2.728, 17.885], [5.848, 8.238, 20.052], [0.691, 5.633, 23.289], [6.018, 1.234, 14.017], [9.618, 4.091, 18.157], [0.596, 1.51, 19.54], [2.442, 8.297, 22.184], [7.69, 5.634, 23.289], [2.549, 5.075, 16.377], [1.469, 0.309, 18.283], [7.691, 6.886, 21.705], [3.84, 2.466, 17.754], [9.44, 8.297, 22.187], [8.856, 6.363, 14.579], [7.688, 4.162, 21.901], [5.937, 3.046, 22.191], [0.689, 9.412, 21.901], [9.439, 4.486, 23.716], [7.692, 0.381, 23.295], [7.688, 1.635, 21.713], [10.385, 4.364, 15.655], [0.69, 0.38, 23.295], [5.945, 9.734, 23.716], [2.44, 4.484, 23.719], [2.341, 3.912, 18.064], [3.938, 10.433, 18.977], [7.693, 9.414, 21.898], [7.282, 8.324, 17.812], [7.622, 7.097, 19.387], [7.668, 3.645, 14.746], [5.935, 1.678, 23.668], [4.881, 10.11, 16.496], [2.438, 6.926, 23.657], [0.719, 6.936, 19.502], [5.94, 6.929, 23.659], [4.189, 5.633, 23.287], [3.03, 0.446, 16.879], [4.187, 4.16, 21.899], [9.438, 9.732, 23.719], [9.442, 1.676, 23.668], [2.77, 7.493, 16.383], [6.14, 5.795, 19.163], [5.56, 9.391, 18.223], [2.437, 1.674, 23.67], [10.107, 7.621, 13.921], [5.937, 4.488, 23.713], [4.304, 1.732, 19.603], [3.609, 5.018, 19.013], [4.236, 7.666, 17.819], [2.438, 3.043, 22.194], [0.69, 6.885, 21.704], [4.19, 6.886, 21.704], [2.442, 9.731, 23.714], [6.484, 0.567, 18.753], [9.442, 6.927, 23.661], [9.502, 7.974, 19.99], [2.445, 2.622, 19.997], [0.69, 1.633, 21.712], [2.478, 7.707, 20.083], [1.862, 4.702, 13.357], [9.438, 3.045, 22.193], [4.335, 6.712, 19.62], [4.187, 1.634, 21.712], [5.943, 8.297, 22.185], [5.954, 2.801, 20.084], [4.192, 0.381, 23.295], [4.195, 9.413, 21.901], [9.346, 0.551, 19.386], [7.754, 1.824, 19.534], [0.69, 4.16, 21.902], [7.956, 3.005, 17.885], [0.845, 5.005, 19.016], [4.074, 7.253, 14.885], [2.125, 1.148, 13.827], [6.211, 8.832, 14.588], [1.395, 5.064, 15.06], [7.413, 2.287, 13.661], [9.068, 4.609, 14.54], [9.837, 9.482, 17.321], [1.206, 6.881, 14.812], [5.805, 4.286, 16.858], [9.117, 9.285, 14.606], [8.834, 1.28, 13.635], [7.052, 3.035, 12.11], [2.608, 1.684, 15.413], [3.256, 7.014, 12.502], [1.061, 7.485, 17.657], [8.872, 5.896, 18.358]]}, "structure_after_r2SCAN": {"cell_angstrom": [10.5, 10.5, 29.0], "elements": "O O O Si O Si O Si O O O Si Si O Si O Si O O Si O O O Si Si O O O Si Si O Si O Si O Si O Si O Si O O Si O Si O O O O Si O O O O O O O O O O Si O Si O Si O O O O O Si O O O O O Hf O Hf Hf Hf Hf O O O O Hf O O Hf O O Hf O O Hf O O Hf O O O Hf O O O O Hf O Hf Hf O O O Hf O Hf O Hf O Hf O O Hf O O O O O O O O O O Hf Hf O Hf O Hf O O Hf O O O O Al Ra Al Al Al Ra O Ra O O O O Ra O O", "tags": "000101100101110000010110110111000110101010011011010010101100001101010001111121112211212122222212221121112121221222111212111222212112112122122112111111111111111111", "positions_angstrom": [[5.747, 2.725, 7.624], [1.735, 3.892, 5.656], [0.318, 4.396, 7.802], [6.499, 2.793, 9.036], [6.294, 5.914, 7.484], [5.663, 3.61, 11.608], [1.33, 4.176, 10.608], [0.259, 4.372, 6.175], [9.318, 0.576, 5.394], [6.047, 7.726, 12.096], [5.131, 6.697, 5.389], [9.688, 9.81, 10.68], [0.568, 4.991, 9.352], [0.874, 0.318, 14.269], [8.843, 1.992, 6.054], [10.344, 5.91, 5.772], [7.461, 5.685, 8.586], [9.013, 8.357, 6.034], [1.593, 8.544, 7.758], [6.638, 10.396, 10.279], [6.5, 4.325, 5.434], [5.754, 9.212, 9.549], [10.175, 9.709, 12.226], [5.953, 2.95, 6.035], [1.49, 8.035, 9.265], [8.0, 5.85, 12.11], [3.918, 0.04, 8.621], [9.627, 5.238, 10.091], [9.506, 5.596, 11.669], [4.277, 8.987, 8.934], [9.634, 3.344, 5.564], [9.035, 6.769, 6.236], [1.346, 0.962, 8.426], [1.242, 3.847, 12.262], [4.557, 2.742, 12.412], [6.416, 5.857, 5.855], [0.218, 8.734, 9.982], [2.049, 9.017, 6.275], [5.768, 0.368, 11.552], [10.226, 0.905, 8.457], [6.976, 6.5, 9.877], [4.352, 7.884, 7.727], [3.193, 3.701, 6.384], [1.355, 6.418, 9.256], [6.612, 6.41, 11.461], [0.735, 9.336, 5.418], [3.0, 8.422, 9.884], [5.474, 5.229, 11.748], [9.304, 1.963, 7.623], [4.998, 1.192, 12.771], [8.743, 6.346, 7.809], [9.842, 10.011, 7.73], [10.444, 6.853, 12.046], [4.4, 3.028, 5.471], [8.067, 9.627, 10.612], [3.531, 5.275, 6.865], [5.358, 3.257, 10.058], [6.984, 1.258, 9.398], [7.236, 1.981, 5.719], [2.794, 10.474, 6.383], [9.833, 9.723, 6.13], [7.792, 6.409, 5.281], [9.938, 0.085, 13.625], [1.518, 2.35, 12.651], [3.943, 6.858, 6.491], [9.907, 0.786, 10.03], [7.516, 4.09, 8.903], [10.088, 4.335, 12.643], [2.828, 7.73, 5.678], [3.059, 2.506, 7.506], [2.815, 0.906, 7.736], [3.653, 0.396, 13.121], [10.225, 3.437, 19.842], [2.992, 9.55, 15.935], [1.333, 3.049, 17.722], [6.577, 8.629, 19.881], [1.449, 6.006, 23.1], [6.164, 1.313, 13.89], [10.342, 4.456, 17.936], [1.284, 1.845, 19.369], [3.2, 8.67, 21.995], [8.448, 6.007, 23.1], [2.933, 5.328, 16.23], [2.16, 0.611, 18.166], [8.45, 7.259, 21.516], [4.55, 2.75, 17.577], [10.198, 8.67, 21.998], [9.054, 6.352, 14.534], [8.447, 4.535, 21.712], [6.695, 3.419, 22.002], [1.448, 9.785, 21.712], [10.197, 4.859, 23.527], [8.45, 0.754, 23.106], [8.446, 2.008, 21.524], [10.727, 4.562, 15.626], [1.448, 0.753, 23.106], [6.703, 10.107, 23.528], [3.198, 4.857, 23.53], [3.051, 4.184, 17.94], [4.594, 10.738, 18.831], [8.451, 9.788, 21.709], [8.021, 8.762, 17.663], [8.382, 7.518, 19.207], [8.004, 3.618, 14.665], [6.693, 2.051, 23.479], [5.595, 10.517, 16.381], [3.196, 7.299, 23.468], [1.416, 7.24, 19.355], [6.698, 7.302, 23.47], [4.947, 6.006, 23.098], [3.686, 0.716, 16.769], [4.945, 4.533, 21.71], [10.196, 10.105, 23.53], [10.2, 2.049, 23.479], [3.407, 7.697, 16.367], [6.89, 6.213, 19.033], [6.278, 9.785, 18.08], [3.196, 2.047, 23.481], [10.261, 7.647, 13.868], [6.696, 4.861, 23.524], [5.111, 2.031, 19.409], [4.354, 5.46, 18.636], [4.968, 8.052, 17.634], [3.196, 3.416, 22.005], [1.448, 7.258, 21.515], [4.948, 7.259, 21.515], [3.201, 10.104, 23.526], [7.023, 1.012, 18.766], [10.201, 7.3, 23.472], [10.25, 8.355, 19.831], [3.197, 2.986, 19.815], [1.448, 2.006, 21.523], [3.198, 8.033, 19.882], [2.035, 4.853, 13.267], [10.196, 3.418, 22.004], [5.083, 7.082, 19.438], [4.945, 2.007, 21.523], [6.701, 8.67, 21.996], [6.69, 3.252, 19.902], [4.95, 0.754, 23.106], [4.953, 9.786, 21.712], [10.018, 0.935, 19.123], [8.483, 2.234, 19.358], [1.448, 4.533, 21.713], [8.673, 3.387, 17.718], [1.564, 5.309, 18.888], [4.501, 7.302, 14.795], [2.296, 1.298, 13.881], [6.51, 9.004, 14.445], [1.722, 5.309, 14.991], [7.567, 2.348, 13.551], [9.372, 4.613, 14.5], [10.618, 9.822, 17.052], [1.444, 7.088, 14.674], [6.503, 4.682, 16.871], [9.324, 9.332, 14.525], [8.919, 1.261, 13.405], [7.128, 3.125, 12.03], [2.954, 1.898, 15.362], [3.445, 7.22, 12.514], [1.685, 7.742, 17.5], [9.61, 6.258, 18.23]]}, "run_times": ["melt and quench of 2 cells with the learned potential PET-MAD, 64 runs (162 atoms): 1,942 to 4,843 s each on 4 vCPUs (AMD EPYC, Intel Xeon).", "r²SCAN relaxation, 128 runs (162 atoms): 213 to 3,487 s each on 16 vCPUs (AMD EPYC, Intel Xeon).", "HSE06 single point, 4 runs (162 atoms): 489 to 642 s each on 16 vCPUs (AMD EPYC)."]}